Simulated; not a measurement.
{"material": "amorphous Hf₄₇Si₂₈Zr₂₅ oxide", "family": "optical oxide films and glasses", "design": {"base": "Hf", "second": "Zr", "second_percent": 25, "third": "Si", "third_percent": 28, "fourth": null, "fourth_percent": 0}, "nominal_atomic_percent": {"Hf": 15.67, "O": 66.67, "Si": 9.33, "Zr": 8.33}, "method": "One cell of this glass, which learned potentials quenched from the melt and DFT then relaxed. One cell's values scatter about the glass's. Springs kept the hot anions from pairing. So fast a quench leaves more disorder than a real glass has, and the composition may really crystallise or unmix. VASP then calculated the cells in r²SCAN+rVV10 at one k-point, without spin. A cell counts as relaxed if no force is over 0.15 eV/Å. A learned potential proposes how the ions follow a strain or a field, and directions in which it slides are pinned. That can leave one cell's modulus a fifth too high. The moduli are Voigt's averages, an upper bound. Neighbours are counted within 1.32 times the cation's usual distance to its three nearest anions, and their means are over the cations. The mean bond length averages each kind of bond's median. The formation energy is from the elements' crystals and molecules, whose runs had their own cutoff and k-meshes, with no correction. The electrons' responses are plain r²SCAN's. The spectrum is of independent electrons on a finer mesh, with the empty bands raised by HSE06's shift. Tauc's line is fitted where α is 30,000 to 200,000 per cm, and no gap is given where it ends well below the cells' lowest transitions. The index is at 633 nm, from ε∞ in a finite field, with that spectrum's dispersion.", "check_against_measurements": {"summary": "Against measurements on dense films and bulk glasses of oxides and oxynitrides, this method's mean error, and its root-mean-square error in a change, were: density 1% low and 5% (45 cases); Young's modulus 18% low and 21% (29 cases); index 1% high and 3% (34 cases); dielectric constant κ 3% low and 37% (76 cases); Tauc gap 13% low and 23% (31 cases, and 1 with no value). Over amorphous materials of all sorts, they were 1% high and 2% for 50 bond lengths, and 1% high and 13% for 53 coordination numbers. No formation energy or thermal conductivity was compared.", "properties": {"density": {"bar": "met", "least_change_taken_as_resolved": "12%"}, "Young's modulus": {"bar": "missed, with an error in a change of 21% (23% among films), against a bar of 11% and 64% for predicting no change", "least_change_taken_as_resolved": "26%"}, "refractive index": {"bar": "missed, with an error in a change of 4.1% among films, against a bar of 3.5% and 19% for predicting no change", "least_change_taken_as_resolved": "7%"}, "dielectric constant κ": {"bar": "missed, with an error in a change of 37% (45% among films), against a bar of 15% and 90% for predicting no change", "least_change_taken_as_resolved": "57%"}, "Tauc gap": {"bar": "missed, with an error in a change of 23%, against a bar of 9% and 39% for predicting no change", "least_change_taken_as_resolved": "26%"}, "mean bond length": {"bar": "missed, with an error in a change of 2.7% among films, against a bar of 2% and 22% for predicting no change", "least_change_taken_as_resolved": "4%"}, "mean coordination number": {"bar": "missed, with an error in a change of 13% (15% among films), against a bar of 10% and 69% for predicting no change", "least_change_taken_as_resolved": "17%"}}}, "atoms_in_the_cell": {"Hf": 16, "O": 68, "Si": 10, "Zr": 8}, "density_g_per_cm3": 6.481, "youngs_modulus_gpa": 130.355, "mean_coordination": 5.618, "mean_bond_length_angstrom": 2.002, "formation_energy_ev_per_atom": -3.465, "static_dielectric_constant": 15.313, "refractive_index": 1.961, "tauc_gap_ev": 5.47, "bulk_modulus_gpa": 107.494, "shear_modulus_gpa": 50.218, "electronic_dielectric_constant": 3.744, "hse06_gap_between_levels_at_gamma_ev": 5.492, "failures": [], "structure_from_the_learned_potential": {"cubic_cell_side_angstrom": 10.849, "positions_angstrom": {"Hf": [[1.983, 9.834, 7.665], [2.8, 3.973, 6.725], [6.577, 1.531, 9.292], [1.426, 6.793, 9.048], [5.61, 6.345, 6.223], [1.739, 6.856, 5.525], [5.295, 10.068, 7.104], [3.089, 2.026, 9.928], [4.494, 0.477, 1.814], [2.33, 10.805, 4.423], [9.882, 1.617, 9.847], [7.895, 2.368, 1.601], [4.323, 8.259, 4.17], [9.66, 7.71, 0.298], [10.776, 1.428, 6.3], [7.061, 9.647, 10.706]], "O": [[1.387, 1.905, 4.89], [8.385, 1.113, 8.519], [2.401, 0.297, 9.171], [6.697, 0.89, 4.453], [5.586, 1.305, 7.437], [9.896, 6.086, 1.505], [3.513, 1.575, 3.374], [5.568, 5.754, 4.17], [3.496, 10.462, 6.309], [2.792, 0.859, 0.832], [3.659, 6.874, 5.69], [4.133, 2.664, 5.715], [10.759, 0.428, 0.56], [10.24, 6.987, 9.376], [3.005, 4.063, 0.062], [10.273, 5.291, 7.103], [1.261, 7.968, 7.146], [3.627, 6.657, 9.807], [2.14, 5.698, 7.45], [9.536, 2.829, 5.656], [4.8, 5.679, 1.328], [2.26, 8.655, 4.414], [7.577, 5.708, 6.302], [9.338, 1.335, 2.587], [5.636, 8.276, 10.446], [9.494, 5.174, 3.978], [9.261, 0.185, 5.66], [1.023, 3.064, 7.308], [3.803, 2.857, 8.238], [0.272, 8.685, 1.102], [4.958, 1.139, 10.473], [6.55, 10.229, 8.833], [4.155, 10.13, 3.495], [7.88, 0.82, 0.109], [1.039, 10.56, 6.022], [7.366, 3.446, 3.303], [5.914, 7.968, 2.976], [1.513, 8.793, 9.495], [10.67, 0.261, 8.187], [7.215, 10.145, 6.397], [5.292, 4.873, 9.848], [6.515, 3.373, 8.282], [3.358, 6.657, 3.084], [1.53, 6.339, 0.361], [9.671, 3.178, 8.596], [9.656, 3.104, 0.531], [8.028, 8.442, 1.38], [4.036, 3.995, 3.139], [0.686, 4.818, 9.362], [1.955, 4.716, 5.01], [5.857, 1.906, 2.056], [2.889, 9.012, 1.281], [5.821, 7.092, 8.101], [0.915, 2.417, 2.056], [7.946, 9.559, 3.814], [8.997, 8.218, 7.142], [6.262, 10.152, 1.703], [7.84, 5.556, 9.414], [4.017, 8.908, 8.346], [0.918, 10.824, 2.949], [4.776, 4.672, 6.938], [0.974, 4.774, 2.488], [6.488, 3.193, 5.786], [1.045, 2.422, 10.129], [7.112, 3.22, 10.652], [5.517, 8.471, 5.761], [0.522, 6.966, 3.651], [8.802, 9.155, 9.819]], "Si": [[6.775, 4.389, 9.575], [0.009, 1.03, 2.118], [10.842, 4.102, 8.064], [5.307, 2.972, 7.021], [10.543, 5.729, 2.964], [4.545, 5.523, 2.937], [7.045, 8.991, 2.6], [4.81, 7.728, 9.191], [7.806, 10.703, 4.975], [4.078, 5.299, 10.774]], "Zr": [[1.793, 7.513, 1.957], [8.236, 4.096, 5.076], [8.772, 10.065, 7.8], [2.121, 3.225, 3.553], [0.672, 4.058, 0.473], [8.79, 6.442, 7.828], [1.644, 10.131, 0.155], [5.528, 2.51, 4.057]]}}, "structure_relaxed_by_dft": {"cubic_cell_side_angstrom": 10.828, "positions_angstrom": {"Hf": [[2.005, 9.803, 7.654], [2.798, 3.955, 6.716], [6.533, 1.527, 9.272], [1.44, 6.781, 9.032], [5.617, 6.331, 6.214], [1.739, 6.829, 5.511], [5.307, 10.041, 7.082], [3.058, 2.032, 9.921], [4.456, 0.449, 1.797], [2.333, 10.786, 4.428], [9.848, 1.626, 9.822], [7.856, 2.35, 1.596], [4.319, 8.256, 4.18], [9.643, 7.703, 0.293], [10.76, 1.434, 6.298], [7.05, 9.637, 10.686]], "O": [[1.394, 1.906, 4.895], [8.346, 1.12, 8.506], [2.386, 0.307, 9.146], [6.699, 0.883, 4.417], [5.573, 1.296, 7.408], [9.898, 6.059, 1.481], [3.493, 1.565, 3.346], [5.589, 5.713, 4.169], [3.509, 10.42, 6.271], [2.752, 0.893, 0.828], [3.663, 6.867, 5.684], [4.112, 2.65, 5.687], [10.718, 0.431, 0.554], [10.232, 6.985, 9.36], [2.991, 4.052, 0.066], [10.282, 5.308, 7.086], [1.272, 7.944, 7.137], [3.616, 6.644, 9.78], [2.156, 5.674, 7.452], [9.523, 2.835, 5.647], [4.808, 5.67, 1.322], [2.249, 8.632, 4.378], [7.57, 5.677, 6.307], [9.298, 1.32, 2.586], [5.61, 8.265, 10.447], [9.467, 5.17, 3.964], [9.267, 0.183, 5.632], [1.023, 3.059, 7.308], [3.805, 2.844, 8.226], [0.276, 8.679, 1.1], [4.928, 1.1, 10.454], [6.533, 10.2, 8.81], [4.157, 10.121, 3.507], [7.838, 0.807, 0.109], [1.049, 10.543, 6.029], [7.338, 3.436, 3.278], [5.893, 7.925, 2.976], [1.523, 8.777, 9.476], [10.634, 0.279, 8.181], [7.216, 10.144, 6.377], [5.273, 4.86, 9.823], [6.502, 3.37, 8.259], [3.371, 6.651, 3.089], [1.568, 6.349, 0.391], [9.636, 3.192, 8.574], [9.617, 3.105, 0.533], [8.01, 8.405, 1.372], [4.027, 3.993, 3.121], [0.676, 4.823, 9.361], [1.959, 4.711, 5.0], [5.827, 1.878, 2.041], [2.91, 9.051, 1.282], [5.818, 7.076, 8.095], [0.889, 2.413, 2.058], [7.937, 9.513, 3.806], [8.957, 8.204, 7.119], [6.24, 10.112, 1.706], [7.834, 5.552, 9.424], [4.012, 8.892, 8.326], [0.912, 10.794, 2.945], [4.767, 4.664, 6.914], [0.973, 4.758, 2.499], [6.473, 3.171, 5.763], [1.02, 2.423, 10.098], [7.086, 3.2, 10.624], [5.54, 8.444, 5.755], [0.523, 6.957, 3.648], [8.79, 9.141, 9.798]], "Si": [[6.761, 4.383, 9.554], [10.823, 1.019, 2.118], [10.823, 4.106, 8.054], [5.3, 2.965, 6.997], [10.527, 5.72, 2.957], [4.559, 5.517, 2.931], [7.028, 8.949, 2.593], [4.801, 7.715, 9.182], [7.812, 10.681, 4.946], [4.063, 5.292, 10.756]], "Zr": [[1.809, 7.544, 1.977], [8.208, 4.088, 5.054], [8.763, 10.054, 7.785], [2.116, 3.22, 3.542], [0.641, 4.059, 0.488], [8.782, 6.433, 7.825], [1.631, 10.13, 0.148], [5.505, 2.498, 4.031]]}}, "run_times": ["melt and quench on the learned potential PET-MAD-S 1.6 (with VASP's single points, to correct its pressure), 6 runs (99 to 102 atoms): 4,574 to 4,900 s each on 4 vCPUs (Intel Xeon).", "r²SCAN+rVV10 relaxation in VASP, 6 runs (99 to 102 atoms): 276 to 525 s each on 16 vCPUs (AMD EPYC, Intel Xeon).", "r²SCAN response to a field in VASP, 4 runs (99 to 102 atoms): 1,013 to 2,277 s each on 16 vCPUs (AMD EPYC, Intel Xeon).", "r²SCAN+rVV10 force constants in VASP, 4 runs (99 to 102 atoms): 526 to 678 s each on 16 vCPUs (AMD EPYC, Intel Xeon).", "r²SCAN+rVV10 elastic constants in VASP, 6 runs (99 to 102 atoms): 675 to 1,260 s each on 16 vCPUs (AMD EPYC, Intel Xeon).", "HSE06 levels in VASP, 4 runs (99 to 102 atoms): 179 to 342 s each on 16 vCPUs (AMD EPYC, Intel Xeon).", "r²SCAN optical spectrum in VASP, 4 runs (99 to 102 atoms): 460 to 800 s each on 16 vCPUs (AMD EPYC, Intel Xeon)."]}